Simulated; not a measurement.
{"formula": "LaGaO3", "space_group": "R-3c", "property": "barrier to an ion's migration", "of": {"ion": "O", "charge": -2, "mechanism": "vacancy", "path": "the easiest that leads in all three directions"}, "method": {"name": "r²SCAN in a supercell, on paths from nudged elastic bands in the learned potential PET-MAD", "program": "The DFT code, with UPET 0.3.1 and ASE 3.30 for the paths", "known_error": "For doubly charged ions in crystals without moments we have compared only four barriers with measurements, which plain r²SCAN missed by 0.1 to 0.3 eV, three of them too low."}, "notes": ["The barrier is the least energy, above the lowest form of one isolated vacancy, at which the hops that were found join into one network in three directions. The energy to make the vacancy, its binding to other defects, and zero-point motion are left out.", "The supercell has 80 atoms and repeats every 11.0 Å, with the crystal's lattice held. The vacancy is made by removing O²⁻, against a uniform background charge, so no polaron goes with it.", "The potential's own values come from structures that the learned potential PET-MAD relaxed and DFT didn't. The potential was trained on r²SCAN, and has no notion of charge.", "Fixed settings of the search for hops, unless a run says otherwise: BFGS relaxes the defect's forms to 0.015 eV/Å or for 150 steps, whichever comes first. A band starts with 5 to 9 images between its ends, and has springs of 1 eV/Å² and the improved tangent. FIRE moves it to 0.3 eV/Å or for 25 steps, and then, with its top image climbing and looser limits for the others, to 0.04 eV/Å or for 80 steps. A band that passes a resting place is split there. A top image that hasn't settled is then moved on its own, by BFGS. A hop is given up if its ends relax to other places, if over 0.12 eV/Å is left on its top image, or if an atom jumps over 2.2 Å between images. In a larger cell BFGS relaxes each form and saddle to 0.01 eV/Å or for 110 steps, with a saddle kept from moving along its band. Any band still running 120 minutes into the search is stopped, and so is any relaxation at 180 minutes.", "Fixed settings of DFT's correction of a hop: it takes up to 10 quasi-Newton steps, which start from the potential's force constants and move no atom over 0.2 Å. They end once the next is predicted to change the energy by under 0.02 eV, or 0.06 after the last that is allowed, and that change is added. A saddle whose first forces reach 0.15 eV/Å (rms) is also tested by a step off it.", "The remaining notes are on the crystal's structure and ground state.", "The gap in r²SCAN is typically 20 to 30% too narrow, by our tests."], "caution": "Some of these results are doubtful; see the notes after them.", "structure": {"cell": {"a": 5.531, "c": 13.351}, "sites": [["La", "6a", 0, 0, 0.25], ["Ga", "6b", 0, 0, 0], ["O", "18e", 0.4389, 0, 0.25]], "relaxed_in": "r²SCAN", "starting_structure": "a calculated one from the Materials Project"}, "values": {"barrier_in_all_three_directions_eV": 0.5, "hops_calculated_in_DFT": [{"between": "two O sites", "length_Å": 2.76, "saddle_above_the_lowest_form_eV": 0.5}], "neighbours_of_the_moving_ion": {"at_the_limiting_saddle": "1 Ga at 1.81 Å and 2 La at 2.29 to 2.39 Å", "nearest_other_atom_there": "O at 2.63 Å", "nearest_Ga_there_had_they_not_moved": "1.66 Å", "nearest_Ga_when_it_is_on_its_lattice_site": "2 at 1.98 Å"}, "by_the_learned_potential_alone": {"barrier_in_all_three_directions_without_size_correction_eV": 0.6, "energies_along_the_limiting_hop_without_size_correction_eV": [0.0, 0.13, 0.45, 0.6, 0.23, 0.02, 0.04, 0.33, 0.23, 0.22], "limiting_hop_bows_by_Å": 0.2}}, "ground_state": {"method": "r²SCAN", "program": "dft", "energy_above_hull_meV_per_atom": 0, "magnetic_order": "none"}, "notes_on_the_results": {"notes": ["In PET-MAD the perfect supercell is slightly unstable: relaxed from small random shifts, its atoms end up to 0.36 Å from their sites, and its energy falls by 0.7 meV per atom, or 0.06 eV in all. The hops are those of the distorted supercell, with one of each kind standing for the rest.", "The barrier isn't corrected for the strain between the defect and its periodic copies, which is often worth 0.1 eV. The potential's correction, from a cell of 320 atoms (15.6 Å), wasn't applied, since not every form and saddle could be followed into that cell. By a sum over point charges, the charge's interaction with its copies makes the barrier too high by about 0.5 eV divided by the static permittivity, which wasn't calculated.", "In the potential, and before any correction for the cell's size, the limiting hop has a resting place on the way, 0.57 eV below the saddle.", "On the potential's vacancy and saddle, r²SCAN found forces of 0.12 eV/Å (rms). Relaxing them in r²SCAN moved atoms by up to 0.09 Å. That took 1 step for the vacancy and 1 step for the saddle.", "The easiest path, which crosses the crystal in the ab plane, takes 0.37 eV, by a calculation that rests partly on structures which only the potential relaxed.", "In the supercell the potential has 0.40 eV for the saddle that limits its own easiest path, and on the same structures, with no atom moved, a second potential, PET-OMat, has 0.39 eV.", "The search follows a limited number of forms and hops, and can miss a lower path. Of 4 candidate hops, 3 were followed to a saddle."]}, "run_times": {"this_property": ["The learned potential PET-MAD, relaxations and nudged elastic bands for a vacancy's hops (79 atoms, at least 3 paths, minima and saddles relaxed again with 319 atoms): 18 min on 16 vCPUs (AMD EPYC).", "The learned potential PET-MAD, finite-difference Hessian to precondition DFT's steps, 2 runs (79 atoms): 85 s to 1.8 min each on 4 vCPUs (AMD EPYC).", "r²SCAN single point, 4 runs (79 atoms, 1 k-point, charged cell): 24 to 32 s each on 4 vCPUs (AMD EPYC), summing to 1.8 min.", "Together these used 5.0 vCPU-hours."]}}